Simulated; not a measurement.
{"formula": "BiTeI", "space_group": "P6_3mc", "property": "electric field gradients and quadrupole couplings", "method": {"name": "r²SCAN+rVV10", "program": "dft", "known_error": "In our tests on 74 crystals, 83 quadrupole couplings of various elements lay typically 10% from the measured ones, and within 25% four times in five, though small ones can be far off."}, "notes": ["The gradients are for atoms at rest. Vzz is the tensor's principal value of largest size. A coupling is the size of eQVzz/h, for the isotope's tabulated quadrupole moment Q (Stone, IAEA, INDC(NDS)-0833, 2021, and for Bi arXiv:2503.19488). The gradients are calculated with harder PAW data than usual, which can change the gradients at elements other than Bi by about a tenth.", "Spin–orbit coupling is left out, which can move the gradients at and beside Bi, Te and I. In our tests it moved some heavy elements' by next to nothing, and Bi's in Bi₂Se₃ by over half.", "The remaining notes are on the crystal's structure and ground state.", "The ground state's two gaps alone don't show whether spin–orbit coupling has inverted the bands.", "Without spin–orbit coupling, the gap in r²SCAN+rVV10 of a compound of Pb, Bi or Po can be far wider than the real one, as it is in PbTe and Bi₂Te₃.", "With spin–orbit coupling a gap in r²SCAN+rVV10 is usually too narrow, unless the bands are inverted, so it needn't be nearer the real one than the gap without."], "structure": {"cell": {"a": 4.354, "c": 14.067}, "sites": [["Bi", "2b", "1/3", "2/3", 0], ["Te", "2b", "1/3", "2/3", 0.3788], ["I", "2a", 0, 0, 0.1494]], "relaxed_in": "r²SCAN+rVV10", "starting_structure": "a guess, made by putting other elements into another crystal's structure, and relaxing or resizing it with learned potentials"}, "values": {"sites": {"Bi": {"Vzz_1e21_V_per_m2": 4.94, "asymmetry": 0.0, "Vzz_axis": "along c", "isotope": "209Bi", "quadrupole_coupling_size_MHz": 50.4, "highest_NQR_line_MHz": 8.4}, "Te": {"Vzz_1e21_V_per_m2": -6.39, "asymmetry": 0.0}, "I": {"Vzz_1e21_V_per_m2": 12.6, "asymmetry": 0.0, "isotope": "127I", "quadrupole_coupling_size_MHz": 210, "highest_NQR_line_MHz": 63.0}}}, "ground_state": {"method": "r²SCAN+rVV10", "program": "dft", "energy_above_hull_meV_per_atom": 0, "magnetic_order": "none"}, "notes_on_the_results": {"notes": ["By Löwdin's projections, Bi's p orbital along the axis of Vzz holds 0.82 electrons, and the two across it 0.85 each on average. These counts move charge from anions to cations, so they compare only between sites with like neighbours, and to about 0.03 electron. In our tests an imbalance of under 0.2 electron followed the gradient poorly."]}, "run_times": {"this_property": ["r²SCAN+rVV10 single point with electric field gradients (6 atoms, 243 k-points, 800 eV cutoff): 50 s on 4 vCPUs (Intel Xeon).", "r²SCAN+rVV10 single point (6 atoms, 243 k-points): 29 s on 4 vCPUs (Intel Xeon).", "Together these used 5.3 vCPU-minutes."]}}